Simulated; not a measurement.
{"formula": "Ta2S", "space_group": "Pbcm", "property": "electric field gradients and quadrupole couplings", "method": {"name": "r²SCAN", "program": "dft", "known_error": "In our tests on 74 crystals, 83 quadrupole couplings of various elements lay typically 10% from the measured ones, and within 25% four times in five, though small ones can be far off."}, "notes": ["The gradients are for atoms at rest. Vzz is the tensor's principal value of largest size. A coupling is the size of eQVzz/h, for the isotope's tabulated quadrupole moment Q (Stone, IAEA, INDC(NDS)-0833, 2021). A site's number counts its element's sites in the structure's order.", "Spin–orbit coupling is left out, which can move the gradients at and beside Ta. In our tests it moved some heavy elements' by next to nothing, and Bi's in Bi₂Se₃ by over half."], "caution": "Some of these results are doubtful; see the notes after them.", "values": {"sites": {"Ta1": {"Vzz_1e21_V_per_m2": -8.43, "asymmetry": 0.22, "isotope": "181Ta", "quadrupole_coupling_size_MHz": 646, "highest_NQR_line_MHz": 138}, "Ta2": {"Vzz_1e21_V_per_m2": 20.4, "asymmetry": 0.08, "isotope": "181Ta", "quadrupole_coupling_size_MHz": 1560, "highest_NQR_line_MHz": 334}, "Ta3": {"Vzz_1e21_V_per_m2": -9.31, "asymmetry": 0.33, "isotope": "181Ta", "quadrupole_coupling_size_MHz": 714, "highest_NQR_line_MHz": 151}, "Ta4": {"Vzz_1e21_V_per_m2": -17.9, "asymmetry": 0.34, "isotope": "181Ta", "quadrupole_coupling_size_MHz": 1372, "highest_NQR_line_MHz": 291}, "S1": {"Vzz_1e21_V_per_m2": 3.0, "asymmetry": 0.12, "Vzz_axis": "at 77° to its shortest bond (to Ta)", "isotope": "33S", "quadrupole_coupling_size_MHz": 5.03, "highest_NQR_line_MHz": 2.52}, "S2": {"Vzz_1e21_V_per_m2": 1.54, "asymmetry": 0.71, "Vzz_axis": "at 63° to its shortest bond (to Ta)", "isotope": "33S", "quadrupole_coupling_size_MHz": 2.58, "highest_NQR_line_MHz": 1.39}}}, "structure": {"cell": {"a": 7.386, "b": 5.616, "c": 15.254}, "sites": [["Ta", "4d", 0.0088, 0.1329, 0.25], ["Ta", "4d", 0.3498, 0.8719, 0.25], ["Ta", "8e", 0.0956, 0.6045, 0.5908], ["Ta", "8e", 0.2822, 0.1044, 0.6545], ["S", "4c", 0.1778, 0.25, 0], ["S", "8e", 0.4126, 0.7334, 0.5982]], "relaxed_in": "r²SCAN", "starting_structure": "a measured one from the Crystallography Open Database"}, "ground_state": {"method": "r²SCAN", "program": "dft", "energy_above_hull_meV_per_atom": 27, "magnetic_order": "none"}, "notes_on_the_results": {"notes": ["By Löwdin's projections, S1's p orbital along the axis of Vzz holds 1.47 electrons, and the two across it 1.52 each on average; S2's p orbital along the axis of Vzz holds 1.48 electrons, and the two across it 1.50 each on average. These counts move charge from anions to cations, so they compare only between sites with like neighbours, and to about 0.03 electron. So small an imbalance says little about the gradient.", "At Ta1, Ta2, Ta3 and Ta4, a coarser mesh of k-points may change the gradient by up to a quarter, or by 0.04 × 10²¹ V/m² where it is small.", "The remaining notes are on the crystal's structure and ground state.", "An estimate puts this formula's other structure higher. It rests on a stored DFT result in the DFT code's r²SCAN+rVV10, shifted by a fit to the scale of the DFT code's r²SCAN. Only the shift depends on a structure that a learned potential relaxed."]}, "run_times": {"this_property": ["r²SCAN single point with electric field gradients, 2 runs (36 atoms): 16 s (80 k-points) and 51 s (180 k-points) on 16 vCPUs (AMD EPYC).", "r²SCAN single point (36 atoms, 168 k-points): 88 s on 16 vCPUs (AMD EPYC).", "Together these used 41 vCPU-minutes."]}}